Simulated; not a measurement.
{"formula": "Cs6Au5H", "space_group": "C2/m", "property": "electric field gradients and quadrupole couplings", "method": {"name": "r²SCAN", "program": "dft", "known_error": "These runs use's own PAW data, which differ from the ground state's."}, "notes": ["The gradients are for atoms at rest. Vzz is the tensor's principal value of largest size. A coupling is the size of eQVzz/h, for the isotope's tabulated quadrupole moment Q (Stone, IAEA, INDC(NDS)-0833, 2021). A site's number counts its element's sites in the structure's order.", "Spin–orbit coupling is left out, which can move the gradients at and beside Au. In our tests it moved some heavy elements' by next to nothing, and Bi's in Bi₂Se₃ by over half.", "Our tests had no ²H.", "The remaining notes are on the crystal's structure and ground state.", "In an intermetallic compound, boride, carbide or silicide of a transition metal, the gap in r²SCAN can be too wide as well as too narrow."], "caution": "Some of these results are doubtful; see the notes after them.", "values": {"sites": {"Cs1": {"Vzz_1e21_V_per_m2": 0.7, "asymmetry": 0.4, "isotope": "133Cs", "quadrupole_coupling_size_MHz": 0.058, "highest_NQR_line_MHz": 0.012}, "Cs2": {"Vzz_1e21_V_per_m2": 0.89, "asymmetry": 0.65, "isotope": "133Cs", "quadrupole_coupling_size_MHz": 0.074, "highest_NQR_line_MHz": 0.015}, "Au1": {"Vzz_1e21_V_per_m2": 1.71, "asymmetry": 0.39, "Vzz_axis": "at 42° to its shortest bond (to Cs)", "isotope": "197Au", "quadrupole_coupling_size_MHz": 22.6, "highest_NQR_line_MHz": 11.6}, "Au2": {"Vzz_1e21_V_per_m2": -0.89, "asymmetry": 0.85, "Vzz_axis": "at 54° to its shortest bond (to Cs)", "isotope": "197Au", "quadrupole_coupling_size_MHz": 11.8, "highest_NQR_line_MHz": 6.55}, "Au3": {"Vzz_1e21_V_per_m2": -1.27, "asymmetry": 0.09, "Vzz_axis": "at 53° to its shortest bond (to Cs)", "isotope": "197Au", "quadrupole_coupling_size_MHz": 16.8, "highest_NQR_line_MHz": 8.4}, "H": {"Vzz_1e21_V_per_m2": 0.0}}}, "structure": {"cell": {"a": 8.775, "b": 15.145, "c": 8.738, "beta": 109.53}, "sites": [["Cs", "4i", 0.2674, 0, 0.7419], ["Cs", "8j", 0.2358, 0.3431, 0.7379], ["Au", "2a", 0, 0, 0], ["Au", "4g", 0, 0.3258, 0], ["Au", "4h", 0, 0.1653, 0.5], ["H", "2d", 0, 0.5, 0.5]], "relaxed_in": "r²SCAN", "starting_structure": "a calculated one from the Alexandria database"}, "ground_state": {"method": "r²SCAN", "program": "dft", "energy_above_hull_meV_per_atom": 64, "magnetic_order": "none"}, "notes_on_the_results": {"notes": ["By Löwdin's projections in the DFT code, Au1's d orbitals hold 9.84 electrons, and dxy + dx²−y² − (dxz + dyz)/2 − dz² is +0.01, with z along the axis of Vzz; Au2's d orbitals hold 9.84 electrons, and dxy + dx²−y² − (dxz + dyz)/2 − dz² is 0.00, with z along the axis of Vzz; Au3's d orbitals hold 9.83 electrons, and dxy + dx²−y² − (dxz + dyz)/2 − dz² is −0.01, with z along the axis of Vzz. These counts move charge from anions to cations, so they compare only between sites with like neighbours, and to about 0.03 electron. A positive imbalance makes Vzz more positive, but uneven p orbitals, which aren't counted, often outweigh it.", "At H, Vzz is under 0.005 in size, and is counted as zero.", "The gradient at Au1, Au2 and Au3 is less sure than the known error says. Those of linear gold(I) were 11 to 38% too small, and those of square-planar gold(III) up to 1.9 mm/s off, most of all where the measured one is near zero.", "Where the asymmetry is near 1, Vzz's sign and axis say little."]}, "run_times": {"this_property": ["r²SCAN single point with electric field gradients (12 atoms, 80 k-points): 53 s on 4 vCPUs (Intel Xeon).", "r²SCAN single point (12 atoms, 80 k-points): 71 s on 4 vCPUs (Intel Xeon).", "Together these used 8.3 vCPU-minutes."]}}